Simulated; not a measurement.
{"formula": "In3GaO6", "space_group": "R-3", "property": "self-trapping of a carrier as a small polaron", "of": {"carrier": "electron"}, "method": {"name": "r²SCAN supercell at one k-point, searched from several distortions in PBEsol, with the carrier's self-interaction avoided by taking its energy from an orbital of the distorted, neutral cell and its forces from a run with a twentieth of it", "program": "VASP 6.6.1, with our DFT code for the permittivities", "known_error": "In 34 cases in oxides and halides, of which only three were free holes, it agreed with measurement on whether a carrier traps itself."}, "notes": ["A starting distortion around a single atom was calculated for In, and for no other element.", "Only a few of the crystal's bonds and sites were distorted, so a trap elsewhere isn't ruled out.", "The remaining notes are on the crystal's structure and ground state.", "The gap of an oxide of Zn, Cd, In or tetravalent Sn in r²SCAN is often half the real one."], "values": {"trapping_energy_eV": 0.0}, "structure": {"cell": {"a": 8.94, "c": 10.578}, "sites": [["In", "18f", 0.0426, 0.2667, 0.2067], ["Ga", "3a", 0, 0, 0], ["Ga", "3b", 0, 0, 0.5], ["O", "18f", 0.0241, 0.2036, 0.4026], ["O", "18f", 0.0268, 0.185, 0.883]], "relaxed_in": "r²SCAN", "starting_structure": "a calculated one from the Alexandria database"}, "ground_state": {"method": "r²SCAN", "program": "our DFT code", "energy_above_hull_meV_per_atom": 20, "magnetic_order": "none"}, "notes_on_the_results": {"notes": ["The supercell has 80 atoms, and its images lie 10.6 Å apart. In that cell, at one mean-value k-point, away from Γ, VASP relaxed two starting distortions with PBEsol, in which none bound the electron, and then the likeliest of them with r²SCAN. In r²SCAN, at that k-point, the undistorted cell's lowest empty orbital is 48% on O, 44% on In and 8% on Ga, counting only what lies within spheres about the atoms, which would miss much of it if it is s-like.", "No self-trapped electron was found. From the likeliest starting structure it spread too far to count as localised in both functionals, even when the forces that it exerts on the atoms were artificially increased. So the trapping energy is given as 0. A large polaron, wider than the cell, isn't ruled out."]}, "run_times": {"this_property": ["Our DFT code, r²SCAN single point (20 atoms, 54 k-points): 14 s on 4 vCPUs (Intel Xeon).", "Our DFT code, r²SCAN DFPT Γ-point phonons, permittivity and Born charges with their ground state (20 atoms, 54 k-points, further k-points of its own for the field's response): 79 s on 16 vCPUs (AMD EPYC).", "pydefect, finite-size charge corrections: 3 s on 4 vCPUs (AMD EPYC)."]}}